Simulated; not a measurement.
{"film": "CoSi2", "face": "CoSi₂(110)", "precursor": "Co(EtCp)2", "co_reactants": ["SiH4", "H2"], "abbreviations": {"EtCpH": "1-ethylcyclopentadiene, C7H10", "EtCp": "ethylcyclopentadienyl, C7H9"}, "about": "A calculated cycle of thermal atomic layer deposition (ALD), in growth on one face of the film itself, so it says nothing of nucleation on another material. Its values are calculated, and use a measurement only where they say so. The precursor and the process may never have been tried, and volatility wasn't calculated. * marks an adsorbed species, (g) a gas and (s) a solid. Formulas show which atoms are joined, and no multiple bonds.", "caveat": "In rev-vdW-DF2's tests of this slab with Cl, CO and an adatom, a finer k-mesh than the energies' moved an energy of adsorption by up to 0.03 eV (1.8%), a wider cell (where the site was the same) by 0.02 eV (1.3%), and more held layers by 0.03 eV (1.8%), where the percentages are of those energies' mean size.", "series": ["Thermal ALD on CoSi₂(110) with SiH4 and then H2, in which the metal's precursor changes", "Thermal ALD on CoSi₂(110) from Co(EtCp)2, in which the co-reactant changes", "Thermal ALD from Co(EtCp)2 and SiH4 and then H2, in which the film or its face changes"], "conditions": "Co(EtCp)2 at 10 Pa for 2 s, then SiH4 at 100 Pa for 10 s, then H2 at 100 Pa for 10 s, each followed by 5 s in vacuum.", "method": {"slab": "The slab was cut from the crystal at rev-vdW-DF2's lattice (a = 5.349 Å), and is 7.6 Å thick, with its lowest 60% of atoms held and Co and Si outermost. In rev-vdW-DF2 its surface energy is 16% above that of the lowest face that was tried, (111), at chemical potentials midway between those of the film's equilibria with its two neighbouring solids.", "dft": "Plane-wave PAW DFT in our DFT code. Each adsorbed fragment and each step was calculated alone on a slab about 11 to 14 Å wide. Learned potentials proposed poses and paths, and rev-vdW-DF2 gave the structures and the adsorbates' harmonic vibrations. r²SCAN+rVV10, optB88-vdW and RPBE are single points on those. optB88-vdW is close kin to rev-vdW-DF2, so their agreement shows little. RPBE has no dispersion, and can leave a molecule unbound on those structures, which acts as a false barrier to its landing, so its kinetics means little for bulky precursors.", "network": "The steps were listed by rule: the loss of each ligand, the scissions of small fragments, chosen transfers of H and of ligands, and the ways to volatile products. A step outside that list may be faster. A metal complex or silane that any of our cycles doses is taken only in the pose in which it lands, even where a step makes it on the face. Some have a form that is lower by 0.2 to about 2 eV, so such a step can be far too slow. A larger ligand breaks down only by the one or two routes that a rough search with the learned potential PET-MAD found easiest, and takes H in one order. That choice matters: for one Ru precursor, adding other cycles' carbon fragments cut the growth 7 to 600 times, and the precursor's own deposition thousands of times.", "rates": "Harmonic transition-state theory, on the adsorbates' own modes less a saddle's lowest, with those under 50 cm⁻¹ raised to that, and ideal gases with their full entropy. There's no tunnelling, and equivalent paths count once. Diffusion and a molecule's landing in its adsorbed state are assumed to have no barrier. An atom joins or leaves a solid, with no barrier, as a bare adatom. On a flat face a lone one usually lies well above the solid, so the last ligand may leave more easily at a real step or island. A metal atom can also do so with one of the face's O, as at a kink, and in a further run with one halogen. Either can give etching, which may or may not be real. Where DFT's layers of a compound film's own elements, or of Al or Zn, gather into islands, atoms also pass straight between those and the solids, which can speed etching as well as growth, though a step's values are a lone adatom's. Other atoms first have to leave theirs.", "simulation": "Our own mean-field rate equations, with 15 sites a nm² and nothing fitted to measurements, ran from the clean face for up to 100 cycles. Residues can go on building up for thousands, so even a growth that isn't marked as still changing may later fall, or stop. By-products never return, one with a metal, Si or B but no C or H leaves no faster than its vapour pressure in that functional allows (where it isn't also a reactant, and the calculated solids and 100 Pa of O2 can make it up; RPBE's is often many powers of ten above the others', and can give false etching), and the face keeps its structure. In a cycle, residues stay on top and block the face, and a solid that their chemical potentials favour is only noted. The precursor was also run by itself, on the steps that all its cycles on this face share, and once more with its metal's carbides, nitrides, oxides and phosphides free to grow and one atomic layer of the film within reach. Any carbon of its own can also become graphite, with no barrier, in a third such run, and in no other. In those three its own O, and its N except on a nitride, are crowded as its other fragments are. No other solid has a surface of its own, so the model can miss the growth of an oxide that ends a real window. The cycles ended sooner only where they repeated exactly, or were very slow to integrate. Any others are marked as still changing if their deposit varied by over 5% plus 0.005 atoms a nm² in the last 30, unless they swing. A swing's mean can depend on the time steps. The metal and each calculated compound of the film's two elements can grow, with no barrier to nucleation or to mixing, though a bare metal atom reaches a compound only through its pure solid, and one atomic layer of the earlier film can react in each cycle, or in the whole of a reactant's run by itself. Many windows rest on that depth. Si or B that nothing takes up stays adsorbed, so its dose limits itself by assumption. Bare foreign adatoms that are under 1e-20 a site name no solid, unless the face also holds islands of them, or bare carbon chains.", "crowding": "A fragment's binding weakens as in DFT's layers of it, or of one with the same two or more atoms other than H, and steeply beyond the densest, which a small cell can make too sharp for a large ligand. Any other, and NH3, is raised by the layer's spreading pressure times its van der Waals footprint, and if it's volatile by at most its binding. Any attraction in DFT's layers is left out, unless single atoms gather into islands. A gas with a calculated vapour pressure counts as volatile above 1e-4 Pa, a sharp switch that can itself start or stop the growth. Only this cycle's own layers lend their curves, so another cycle on this face may crowd the same fragment differently. A molecule that may lie on top of the layer takes almost no room, so one that evaporates slowly can pile up past a layer. A metal complex's saddle is raised as its reactants are, and any other by the mean of its two sides. There are no hydrogen bonds between unlike species, so NH3 and H2O are hindered too much. In 5678 of our rev-vdW-DF2 calculations of a fragment or a saddle in a layer of another, made after this rule was chosen, the mean rise was 0.52 eV, and 0.80 eV by this rule, whose mean error was 0.50 eV (77% of the rises' mean size). 40% of those layers were of O, CO, Cl or F, and 75% on pure metals. A full layer can jam, since a step's products need their whole size in it, which can give a false lack of growth. Growth can be very sensitive to those sizes: making one residue 7% smaller cut one cycle's a hundredfold, and giving fragments that differ only in H their own sizes, in place of one, moved some onsets by over 200 K, in several functionals alike. The model also assumes that H crowds only H, that bare metal atoms crowd only each other, that a co-reactant's own O, N, halogen, Si, B, Al or Zn species crowd only each other (but for O beside a halide or oxide precursor), and that all the rest crowd each other. In DFT's layers those groups do crowd each other. The assumption stands in for a real layer's defects and for reactions on top of it, so the groups' amounts can add up to more than a real face holds. One further run has a single group. Where a layer was calculated in two cells, and its lone fragment binds more strongly in the wider one than in the narrower, that gain is left out, as is any smaller repulsion."}, "checks_against_measurements": ["This model missed our pass mark against published processes (70% of each outcome right, and temperatures within 50 K, better than guessing their median and 75% in order). So did an earlier version, whose cases guided its changes. It ran at its own doses, on flat faces, and is fitted to no case, but wasn't built blind to any. Growth counted, self-limited or not, at any temperature that the paper tried, unless one foreign solid stayed favoured. The figures are rev-vdW-DF2's. Its new cases are too few for a pass. Of 6 processes that grew the metal, it grew it in 3, but all of those are just old cases with one more dose. In 6 that grew an oxide or a nitride, it grew no metal, but nothing else either. For 7 precursors, its temperatures of decomposition were a mean 219 K from the published ones (42% of the absolute temperature; +162 K with its sign), or 120 K (23%; +40 K) if their carbon can become graphite, against 85 K for guessing their median. Many of the published ones are only upper bounds, and one is disputed. On the old cases, which are no test of the changes, it grew the metal in 19 of the 24 that did (RPBE in 4, and rev-vdW-DF2 in 2 if every adsorbate crowds every other), and wrongly in 3 of the 11 that didn't. It was off by 78 K (16%; +58 K) in 18 lowest reported temperatures of growth, against 47 K for guessing, and by 267 K (50%; +255 K) in 8 of decomposition, or 126 K (24%; +37 K) with graphite, against 86 K. Temperatures outside 50 to 650 °C count as those ends, and without graphite 9 of the 15 precursors didn't decompose below 650 °C. Most of the processes that grew the metal burn the ligands of Ru, Rh or Ir, and none confirms the model's growth from a chloride, or of a silicide or an aluminide.", "The model also missed our pass mark on published processes for Co, Cu, Ni, Pt, W and four nitrides, with no silicide or aluminide among them. They were listed beforehand, but the model was then changed after runs on closely related cycles, and a few weren't calculated. In rev-vdW-DF2 it grew the metal in 13 of 15 that did (7 if every adsorbate crowds every other, and 4 in RPBE), though two of those were only a Cu precursor's own decomposition. The count stayed at 13 until more of nitrogen's steps were added, which made it 14, but that came after these results had been seen, so the gain is no test. It grew the metal in just 2 of 12 more that had been set aside as poorer tests. It grew a conducting nitride in 2 of 10 that did, and only from 450 °C. Of 28 that gave an oxide, another nitride or nothing, it wrongly grew the conductor in 11 (4 with that crowding), and nothing in 14. With O₂ or O₃ as the only co-reactant, all 12 processes of Co, Cu, Ni and W really gave oxides, but it gave the metal in 7. It was off by a mean 122 K (23% of the absolute temperature; +89 K with its sign) in 11 lowest reported temperatures of growth, most of all on the nitrides, against 79 K for guessing their median. In 11 temperatures of decomposition, many only bounds and none on Cu or Ni, it was off by 264 K (51%; +264 K), or 135 K (26%; +84 K) with graphite, against 66 K. Those figures count as 650 °C the 2 that didn't grow below that, and the 7 that didn't decompose (1 with graphite).", "Against the tabulated enthalpies of 26 whole reactions of 12 precursors (halides, carbonyls and RuO₄), for each molecule of precursor, the mean absolute error was 1.57 eV (47% of the mean size) in rev-vdW-DF2, 1.59 (47%) in r²SCAN+rVV10, 1.94 (57%) in optB88-vdW and 1.76 (52%) in RPBE. Every one was too far uphill in every method, so the methods' spread doesn't show this error. VASP repeated three of them in all but RPBE, and was a further 0.05 to 0.36 eV uphill (2% to 13% of the error). In rev-vdW-DF2, 93 differences between them of over 0.3 eV (5.1 on average) were 15% off, and 95% had the right sign. So rev-vdW-DF2 missed our pass mark (0.5 eV and 15%). For 3 that burn two precursors' ligands, the mean absolute error was 5.53 eV (8.9% of the mean size) in rev-vdW-DF2, 4.46 (7.1%) in r²SCAN+rVV10, 5.67 (9.1%) in optB88-vdW and 4.88 (7.8%) in RPBE. So rev-vdW-DF2 missed our pass mark (the same).", "Against 15 barriers of small molecules on Ru, Rh, Ir and NiAl, derived from measurements (three are those of functionals that match molecular beams, one of them RPBE), the mean absolute error was 0.41 eV (46% of the mean size) in rev-vdW-DF2, 0.50 (55%) in r²SCAN+rVV10, 0.35 (39%) in optB88-vdW and 0.16 (18%) in RPBE. On average rev-vdW-DF2 put the 7 from the gas 0.56 eV (77%) too low, the 5 splittings on the surface 0.29 eV (31%) too low and the 3 recombinations 0.28 eV (22%) too high. In rev-vdW-DF2, 29 differences between them of over 0.2 eV (0.87 on average) were 58% off, and 86% had the right sign. So rev-vdW-DF2 missed our pass mark (0.2 eV and 25%, with differences under 50% off and 85% right in sign). RPBE met it. Trends between faces are barely tested. No measured case had a halogen, a precursor or a large ligand, or was on Mo or a silicide.", "Against 9 binding energies of H, O and small molecules on Ru, Rh and Ir, derived from measurements, the mean absolute error was 0.33 eV (29% of the mean size) in rev-vdW-DF2, 0.49 (43%) in r²SCAN+rVV10, 0.33 (29%) in optB88-vdW and 0.29 (25%) in RPBE. In rev-vdW-DF2, all of them were too strong. RPBE's error is mostly that of NH₃ and two alkanes, which it binds too weakly or not at all. In rev-vdW-DF2, 7 differences between them of over 0.2 eV (0.61 on average) were 25% off, and 100% had the right sign. So rev-vdW-DF2 missed our pass mark (0.2 eV and 25%, with differences under 50% off and 85% right in sign). Trends between faces are barely tested. No measured case had a halogen, a precursor or a large ligand, or was on Mo or a compound."], "this_network": {"fragments": 58, "steps": {"with a saddle": 74, "with no saddle on their lowest proposed path": 1, "dropped, since a fragment of theirs falls apart by itself": 1}, "layers": 11}, "how_steps_are_given": "Each functional's list is the reaction energy and the barrier (electronic, in eV), and log10 of the rate constant per second at 200, 300 and 400 °C. All are for the bare face, and count from reactants that lie apart, so crowding changes them. A rate is the constant times each reactant's coverage, and a landing's is for one site at its dose's pressure. The bonds and the prefactor are rev-vdW-DF2's, and the prefactor goes with the electronic barrier at 300 °C. The lists of fastest steps rank only scissions, chosen transfers and desorption, and not additions or most other reverse steps, which may be faster.", "cycle": {"simulation": "rev-vdW-DF2's at 425 °C", "outcome": "self-limited growth, with solid SiC favoured", "its last cycle's balance for each Co atom, to two figures, without traces but with side reactions, which an endless supply of gas can make huge": "Co(EtCp)2(g) + 1.2 H2(g) + 2 SiH4(g) → CoSi2(s) + 0.32 cyclo[C(CHCH3)CHCHCHCH](g) + 0.17 CH3CHCH2(g) + 0.43 CH3CCH(g) + 4 C2H4(g) + 0.14 C2H2(g) + 1.7 CH4(g)", "route": "One closed route along that cycle's net flows, for one unit of CoSi2. Others run beside it, so its net reaction needn't be the balance.", "net": {"reaction": "Co(EtCp)2(g) + H2(g) + 2 SiH4(g) → CoSi2(s) + 7 C2H4(g)", "electronic energy, and free energy at 200, 300 and 400 °C with each gas at 1 bar, in eV": {"rev-vdW-DF2": [0.15, -2.01, -2.54, -3.06], "r²SCAN+rVV10": [0.38, -1.78, -2.31, -2.83], "optB88-vdW": [0.25, -1.91, -2.44, -2.96], "RPBE": [-0.84, -3.0, -3.53, -4.05]}, "agreement": "The functionals agree on the sign at 300 °C, where they differ by up to 1.22 eV, or 45% of its mean size.", "by_other_methods": {"about": "Enthalpy at 298 K, partly from measurement. The gases and the solid's free atoms are in each method, in Gaussians, with rev-vdW-DF2's vibrations. The atoms condense by their elements' measured enthalpies of sublimation (CRC Handbook, 2000), and a compound forms from its elements in rev-vdW-DF2. It has no spin–orbit coupling, whose lowering of a heavy atom would put deposition further downhill. No rate or simulation uses it. Against the tabulated enthalpies of 12 reductions of gaseous halides and oxides by H₂, the mean absolute error was 0.46 eV (20% of the mean size) in ωB97M-V, 0.55 (23%) in ωB97M(2) and 0.35 (15%) in CCSD(T). So ωB97M-V missed our pass mark (0.5 eV and 15%). On the 26 reactions by which the slabs' methods were checked, the mean absolute error was 0.72 eV (21% of the mean size) in ωB97M-V, 0.85 (25%) in ωB97M(2) and 0.32 (9.4%) in CCSD(T). On the 3 that burn ligands, the mean absolute error was 1.68 eV (2.7% of the mean size) in ωB97M-V, 1.68 (2.7%) in ωB97M(2) and 0.32 (2.1%) in CCSD(T) (on the 1 that gave a value). No scored case had Rh or Ir. The double hybrid ωB97M(2) can break down on Ni and Co complexes: it gives 4.0 eV for Ni(CO)4 → Ni + 4 CO, over twice CCSD(T)'s 1.9. No scored case had Co.", "enthalpy_at_25_°C_eV": {"ωB97M-V": -0.25, "ωB97M(2)": 1.58}}}, "doses": [{"dose": "Co(EtCp)2", "sum": "Co(EtCp)2(g) → Co* + 2 cyclo[CCCHCHCH]* + 4/3 CCC* + 6 H2(g)", "steps": [{"step": "Co(EtCp)2(g) → Co(EtCp)2*", "rev-vdW-DF2": [-1.75, 0.0, 3.7, 3.7, 3.6], "r²SCAN+rVV10": [-1.74, 0.0, 3.7, 3.7, 3.6], "optB88-vdW": [-1.89, 0.0, 3.7, 3.7, 3.6], "RPBE": [-0.47, 0.0, 1.4, 0.8, 0.5]}, {"step": "Co(EtCp)2* → Co(cyclo[C(CHCH3)CHCHCHCH])(EtCp)* + H*", "rev-vdW-DF2": [0.11, 0.92, 3.9, 5.4, 6.4], "r²SCAN+rVV10": [-0.15, 0.92, 3.9, 5.4, 6.4], "optB88-vdW": [0.26, 1.03, 2.7, 4.4, 5.6], "RPBE": [1.45, 1.45, -2.8, -0.4, 1.3], "bonds_at_the_saddle": "C–H 1.57 Å", "log10_prefactor": 13.5}, {"step": "Co(cyclo[C(CHCH3)CHCHCHCH])(EtCp)* → Co(EtCp)* + cyclo[C(CHCH3)CHCHCHCH]*", "rev-vdW-DF2": [-1.92, 7.5, 8.6, 9.4], "r²SCAN+rVV10": [-2.1, 0.5, 8.7, 9.6, 10.3], "optB88-vdW": [-1.89, 0.49, 8.8, 9.7, 10.3], "RPBE": [-2.22, 0.46, 9.1, 9.9, 10.5], "bonds_at_the_saddle": "Co–C 2.64 Å", "log10_prefactor": 14.0}, {"step": "Co(EtCp)* → Co* + (EtCp)*", "rev-vdW-DF2": [-0.3, 0.36, 9.8, 10.4, 10.8], "r²SCAN+rVV10": [-0.31, 0.49, 8.4, 9.2, 9.8], "optB88-vdW": [-0.13, 0.48, 8.5, 9.3, 9.9], "RPBE": [-0.07, 0.59, 7.3, 8.3, 9.1], "bonds_at_the_saddle": "Co–C 2.79 Å", "log10_prefactor": 13.5}, {"step": "(EtCp)* → cyclo[C(CHCH3)CHCHCHCH]* + H*", "rev-vdW-DF2": [-0.24, 0.14, 10.9, 11.0, 11.0], "r²SCAN+rVV10": [-0.39, 0.07, 11.6, 11.5, 11.5], "optB88-vdW": [-0.23, 0.19, 10.4, 10.5, 10.6], "RPBE": [0.2, 0.58, 6.2, 7.0, 7.6], "bonds_at_the_saddle": "C–H 1.54 Å", "log10_prefactor": 12.2}, {"step": "cyclo[C(CHCH3)CHCHCHCH]* → cyclo[C(CCH3)CHCHCHCH]* + H*", "times": "2", "rev-vdW-DF2": [0.05, 1.08, 3.7, 5.6, 6.9], "r²SCAN+rVV10": [-0.06, 1.05, 4.1, 5.8, 7.1], "optB88-vdW": [0.06, 1.19, 2.6, 4.6, 6.1], "RPBE": [0.1, 1.15, 3.1, 5.0, 6.4], "bonds_at_the_saddle": "C–H 1.89 Å", "log10_prefactor": 15.1}, {"step": "cyclo[C(CCH3)CHCHCHCH]* → cyclo[C(CCH2)CHCHCHCH]* + H*", "times": "2", "rev-vdW-DF2": [0.59, 0.85, 4.1, 5.5, 6.6], "r²SCAN+rVV10": [0.51, 0.79, 4.7, 6.1, 7.0], "optB88-vdW": [0.68, 0.98, 2.7, 4.4, 5.6], "RPBE": [0.72, 0.97, 2.9, 4.6, 5.7], "bonds_at_the_saddle": "C–H 1.59 Å", "log10_prefactor": 13.0}, {"step": "cyclo[C(CCH2)CHCHCHCH]* → cyclo[C(CCH2)CCHCHCH]* + H*", "times": "2", "rev-vdW-DF2": [-0.05, 0.68, 7.6, 8.8, 9.6], "r²SCAN+rVV10": [-0.12, 0.68, 7.6, 8.8, 9.6], "optB88-vdW": [-0.09, 8.4, 9.4, 10.1], "RPBE": [-0.2, 0.48, 9.7, 10.5, 11.1], "bonds_at_the_saddle": "C–H 1.67 Å", "log10_prefactor": 14.8}, {"step": "cyclo[C(CCH2)CCHCHCH]* → cyclo[CCCHCHCH]* + CH2C*", "times": "2", "rev-vdW-DF2": [0.45, 1.8, -5.1, -1.8, 0.5], "r²SCAN+rVV10": [0.48, 1.91, -6.2, -2.8, -0.3], "optB88-vdW": [0.24, 1.8, -5.1, -1.8, 0.5], "RPBE": [0.5, 1.78, -4.9, -1.6, 0.6], "bonds_at_the_saddle": "C–C 2.36 Å", "log10_prefactor": 14.0}, {"step": "CH2C* → CHC* + H*", "times": "2", "rev-vdW-DF2": [0.41, 1.16, 2.1, 4.0, 5.4], "r²SCAN+rVV10": [0.14, 0.96, 4.3, 5.8, 6.9], "optB88-vdW": [0.56, 1.36, 0.0, 2.3, 3.9], "RPBE": [0.53, 1.21, 1.6, 3.6, 5.1], "bonds_at_the_saddle": "C–H 1.55 Å", "log10_prefactor": 14.3}, {"step": "CHC* → C2* + H*", "times": "2", "rev-vdW-DF2": [0.43, 1.29, 0.8, 3.1, 4.6], "r²SCAN+rVV10": [0.31, 1.4, -0.4, 2.0, 3.7], "optB88-vdW": [0.41, 1.31, 0.6, 2.9, 4.5], "RPBE": [0.49, 1.3, 0.7, 2.9, 4.5], "bonds_at_the_saddle": "C–H 1.61 Å", "log10_prefactor": 14.4}, {"step": "C2* → 2 C*", "times": "2/3", "rev-vdW-DF2": [0.64, 1.59, -3.5, -0.6, 1.4], "r²SCAN+rVV10": [0.49, 1.84, -6.2, -2.8, -0.5], "optB88-vdW": [0.66, 1.55, -3.1, -0.3, 1.7], "RPBE": [0.55, 1.69, -4.5, -1.5, 0.7], "bonds_at_the_saddle": "C–C 2.17 Å", "log10_prefactor": 13.3}, {"step": "C2* + C* → CCC*", "times": "4/3", "rev-vdW-DF2": [-0.55, 1.29, -0.4, 2.0, 3.6], "r²SCAN+rVV10": [-0.35, 1.52, -2.9, -0.1, 1.9], "optB88-vdW": [-0.49, 1.3, -0.5, 1.9, 3.5], "RPBE": [-0.46, 1.43, -1.9, 0.8, 2.6], "bonds_at_the_saddle": "C–C 2.22 Å", "log10_prefactor": 13.3}, {"step": "2 H* → H2*", "times": "6", "rev-vdW-DF2": [0.13, 0.34, 10.7, 11.4, 11.8], "r²SCAN+rVV10": [0.29, 0.49, 9.2, 10.1, 10.7], "optB88-vdW": [0.09, 0.34, 10.7, 11.4, 11.8], "RPBE": [0.07, 0.31, 11.1, 11.7, 12.1], "bonds_at_the_saddle": "H–H 1.38 Å", "log10_prefactor": 14.4}, {"step": "H2* → H2(g)", "times": "6", "rev-vdW-DF2": [0.39, 0.39, 11.3, 11.8, 12.2], "r²SCAN+rVV10": [0.52, 0.52, 9.9, 10.7, 11.2], "optB88-vdW": [0.36, 0.36, 11.6, 12.1, 12.4], "RPBE": [0.22, 0.22, 13.0, 13.1, 13.1], "log10_prefactor": 15.3}]}, {"dose": "SiH4", "sum": "Co* + 2 SiH4(g) → CoSi2(s) + 4 H2(g)", "steps": [{"step": "SiH4(g) → SiH3* + H*", "times": "2", "note": "No minimum was found for SiH4*, whose pieces stand for it.", "rev-vdW-DF2": [-1.28, 0.0, 5.2, 5.1, 5.1], "r²SCAN+rVV10": [-1.64, 0.0, 5.2, 5.1, 5.1], "optB88-vdW": [-1.17, 0.0, 5.2, 5.1, 5.1], "RPBE": [-0.72, 0.0, 5.2, 5.1, 5.1]}, {"step": "SiH3* → SiH2* + H*", "times": "2", "rev-vdW-DF2": [0.03, 0.17, 11.9, 12.2, 12.4], "r²SCAN+rVV10": [-0.13, 0.16, 12.1, 12.3, 12.5], "optB88-vdW": [0.15, 0.2, 11.6, 11.9, 12.2], "RPBE": [0.06, 0.19, 11.7, 12.0, 12.3], "bonds_at_the_saddle": "Si–H 2.33 Å", "log10_prefactor": 13.7}, {"step": "SiH2* → SiH* + H*", "times": "2", "rev-vdW-DF2": [-0.36, 0.02, 12.9, 12.9, 12.9], "r²SCAN+rVV10": [-0.53, 0.0, 13.0, 13.1, 13.1], "optB88-vdW": [-0.28, 0.09, 12.2, 12.3, 12.4], "RPBE": [-0.4, 0.0, 13.0, 13.1, 13.1], "bonds_at_the_saddle": "Si–H 2.02 Å", "log10_prefactor": 13.1}, {"step": "SiH* → Si* + H*", "times": "2", "rev-vdW-DF2": [0.36, 0.63, 7.0, 8.1, 8.9], "r²SCAN+rVV10": [0.41, 0.77, 5.5, 6.9, 7.9], "optB88-vdW": [0.27, 0.56, 7.8, 8.8, 9.5], "RPBE": [0.41, 0.68, 6.4, 7.7, 8.5], "bonds_at_the_saddle": "Si–H 2.20 Å", "log10_prefactor": 13.7}, {"step": "2 H* → H2*", "times": "4", "values": "as above"}, {"step": "H2* → H2(g)", "times": "4", "values": "as above"}, {"step": "Co* → Co(s)", "reaction_energy_eV": {"rev-vdW-DF2": 1.18, "r²SCAN+rVV10": 1.08, "optB88-vdW": 1.07, "RPBE": 1.26}}, {"step": "1/2 Co(s) + Si* → 1/2 CoSi2(s)", "times": "2", "reaction_energy_eV": {"rev-vdW-DF2": -0.68, "r²SCAN+rVV10": -0.55, "RPBE": -0.56}}]}, {"dose": "H2", "sum": "2 cyclo[CCCHCHCH]* + 4/3 CCC* + 11 H2(g) → 7 C2H4(g)", "steps": [{"step": "cyclo[CCCHCHCH]* → CHCHCCCH*", "times": "2", "rev-vdW-DF2": [0.64, 1.93, -5.6, -2.2, 0.2], "r²SCAN+rVV10": [0.66, 1.84, -4.6, -1.4, 0.9], "optB88-vdW": [0.62, 2.11, -7.4, -3.7, -1.1], "RPBE": [0.62, 2.04, -6.7, -3.2, -0.6], "bonds_at_the_saddle": "C–C 2.24 Å", "log10_prefactor": 14.8}, {"step": "CHCHCCCH* → CHCC* + C2H2*", "times": "2", "rev-vdW-DF2": [0.16, 1.52, -2.1, 0.7, 2.6], "r²SCAN+rVV10": [-0.2, 1.37, -0.5, 2.0, 3.7], "optB88-vdW": [0.31, 1.66, -3.6, -0.6, 1.5], "RPBE": [0.23, 1.56, -2.6, 0.3, 2.3], "bonds_at_the_saddle": "C–C 2.20 Å", "log10_prefactor": 14.0}, {"step": "H2(g) → H2*", "times": "11", "rev-vdW-DF2": [-0.39, 0.0, 5.8, 5.7, 5.7], "r²SCAN+rVV10": [-0.52, 0.0, 5.8, 5.7, 5.7], "optB88-vdW": [-0.36, 0.0, 5.8, 5.7, 5.7], "RPBE": [-0.22, 0.0, 5.7, 5.5, 5.3]}, {"step": "H2* → 2 H*", "times": "11", "rev-vdW-DF2": [-0.13, 0.21, 12.0, 12.3, 12.5], "r²SCAN+rVV10": [-0.29, 0.2, 12.2, 12.5, 12.7], "optB88-vdW": [-0.09, 0.25, 11.7, 12.0, 12.3], "RPBE": [-0.07, 0.24, 11.8, 12.1, 12.3], "bonds_at_the_saddle": "H–H 1.38 Å", "log10_prefactor": 14.2}, {"step": "CCC* + H* → CHCC*", "times": "4/3", "rev-vdW-DF2": [-0.86, 0.58, 7.5, 8.5, 9.3], "r²SCAN+rVV10": [-0.82, 0.7, 6.2, 7.5, 8.4], "optB88-vdW": [-0.88, 7.2, 8.3, 9.1], "RPBE": [-0.93, 0.6, 7.2, 8.3, 9.1], "bonds_at_the_saddle": "C–H 1.77 Å", "log10_prefactor": 13.6}, {"step": "CHCC* → C2* + CH*", "times": "10/3", "rev-vdW-DF2": [0.5, 1.64, -4.0, -1.0, 1.1], "r²SCAN+rVV10": [0.31, 1.75, -5.1, -2.0, 0.3], "optB88-vdW": [0.46, 1.6, -3.5, -0.6, 1.4], "RPBE": [0.43, 1.61, -3.6, -0.7, 1.3], "bonds_at_the_saddle": "C–C 2.26 Å", "log10_prefactor": 13.4}, {"step": "C2* + H* → CHC*", "times": "10/3", "rev-vdW-DF2": [-0.43, 0.86, 4.5, 6.0, 7.1], "r²SCAN+rVV10": [-0.31, 1.09, 2.0, 4.0, 5.4], "optB88-vdW": [-0.41, 0.9, 4.0, 5.7, 6.8], "RPBE": [-0.49, 0.81, 5.0, 6.4, 7.5], "bonds_at_the_saddle": "C–H 1.61 Å", "log10_prefactor": 13.6}, {"step": "CHC* + H* → C2H2*", "times": "10/3", "rev-vdW-DF2": [-1.01, 0.82, 4.9, 6.4, 7.4], "r²SCAN+rVV10": [-0.97, 0.94, 3.6, 5.3, 6.4], "optB88-vdW": [-1.03, 0.9, 4.0, 5.6, 6.7], "RPBE": [-1.07, 0.85, 4.6, 6.1, 7.1], "bonds_at_the_saddle": "C–H 1.60 Å", "log10_prefactor": 13.6}, {"step": "C2H2* + H* → CH2CH*", "times": "16/3", "rev-vdW-DF2": [-0.11, 6.6, 7.7, 8.5], "r²SCAN+rVV10": [0.11, 0.74, 5.2, 6.6, 7.6], "optB88-vdW": [-0.18, 0.63, 6.4, 7.6, 8.4], "RPBE": [-0.22, 0.58, 6.9, 8.0, 8.8], "bonds_at_the_saddle": "C–H 1.45 Å", "log10_prefactor": 13.1}, {"step": "CH* + H* → CH2*", "times": "5/3", "rev-vdW-DF2": [-0.41, 0.88, 4.1, 5.7, 6.9], "r²SCAN+rVV10": [-0.22, 1.2, 0.8, 3.0, 4.6], "optB88-vdW": [-0.49, 0.8, 5.0, 6.5, 7.5], "RPBE": [-0.45, 0.85, 4.4, 6.0, 7.1], "bonds_at_the_saddle": "C–H 1.68 Å", "log10_prefactor": 13.5}, {"step": "CH2* + CH* → CH2CH*", "times": "5/3", "rev-vdW-DF2": [0.04, 1.2, 0.1, 2.3, 3.9], "r²SCAN+rVV10": [0.27, 1.44, -2.5, 0.2, 2.1], "optB88-vdW": [0.04, 1.18, 0.2, 2.5, 4.0], "RPBE": [0.04, 1.23, -0.3, 2.0, 3.6], "bonds_at_the_saddle": "C–C 2.06 Å", "log10_prefactor": 12.9}, {"step": "CH2CH* + H* → C2H4*", "times": "7", "rev-vdW-DF2": [-0.28, 0.79, 4.6, 6.1, 7.1], "r²SCAN+rVV10": [-0.17, 0.72, 5.4, 6.7, 7.6], "optB88-vdW": [-0.41, 0.9, 3.5, 5.1, 6.3], "RPBE": [-0.44, 0.85, 4.0, 5.5, 6.6], "bonds_at_the_saddle": "C–H 1.46 Å", "log10_prefactor": 13.0}, {"step": "C2H4* → C2H4(g)", "times": "7", "rev-vdW-DF2": [1.42, 1.42, 2.6, 5.1, 6.8], "r²SCAN+rVV10": [1.61, 1.61, 0.6, 3.5, 5.4], "optB88-vdW": [1.48, 1.48, 1.9, 4.5, 6.3], "RPBE": [0.85, 0.85, 8.7, 10.1, 11.1], "log10_prefactor": 17.6}]}]}, "competing_reactions": {"fastest_steps_of_each_reactant_and_ligand": {"Co(EtCp)2*": [{"step": "Co(EtCp)2* → Co(cyclo[C(CHCH3)CHCHCHCH])(EtCp)* + H*", "values": "as above"}, {"step": "Co(EtCp)2* → Co(EtCp)2(g)", "rev-vdW-DF2": [1.75, 1.75, 1.6, 4.6, 6.7], "r²SCAN+rVV10": [1.74, 1.74, 1.7, 4.7, 6.8], "optB88-vdW": [1.89, 1.89, 0.2, 3.4, 5.7], "RPBE": [0.47, 0.47, 13.0, 13.1, 13.1], "log10_prefactor": 20.0}, {"step": "Co(EtCp)2* + H* → Co(EtCp)* + EtCpH*", "note": "Its top is the highest of several saddles.", "rev-vdW-DF2": [-1.86, 1.65, -3.8, -0.9, 1.1], "r²SCAN+rVV10": [-2.09, 1.51, -2.3, 0.3, 2.2], "optB88-vdW": [-1.77, 1.67, -4.1, -1.1, 0.9], "RPBE": [-0.87, 2.05, -8.1, -4.4, -1.9], "bonds_at_the_saddle": "Co–C 2.01 Å, C–H 2.88 Å", "log10_prefactor": 13.6}], "H2*": [{"step": "H2* → 2 H*", "values": "as above"}, {"step": "H2* → H2(g)", "values": "as above"}], "(EtCp)*": [{"step": "(EtCp)* → cyclo[C(CHCH3)CHCHCHCH]* + H*", "values": "as above"}, {"step": "(EtCp)* → CH3CH2CCHCHCHCH*", "rev-vdW-DF2": [0.03, 0.79, 4.5, 5.8, 6.8], "r²SCAN+rVV10": [-0.14, 0.57, 6.8, 7.8, 8.4], "optB88-vdW": [0.09, 0.91, 3.1, 4.7, 5.9], "RPBE": [0.34, 0.97, 2.5, 4.2, 5.4], "bonds_at_the_saddle": "C–C 2.11 Å", "log10_prefactor": 12.8}]}, "the_precursor_alone": {"about": "One dose and purge of the precursor on the clean face at 400 °C, in rev-vdW-DF2's simulation.", "gases_given_off_less_taken_up_per_nm2": {"H2(g)": 6.6, "Co(EtCp)2(g)": -1.2, "cyclo[C(CHCH3)CHCHCHCH](g)": 0.012}, "left_on_each_nm2": {"Si*": 7.0, "Co*": 3.9, "cyclo[CCCHCHCH]*": 1.6, "CCC*": 0.89, "cyclo[C(CCH2)CCHCHCH]*": 0.82, "C2*": 0.17}, "one_of_its_routes": "Co(EtCp)2(g) → Co* + 2 cyclo[C(CCH2)CCHCHCH]* + 4 H2(g)", "steps": [{"step": "Co(EtCp)2(g) → Co(EtCp)2*", "values": "as above"}, {"step": "Co(EtCp)2* → Co(cyclo[C(CHCH3)CHCHCHCH])(EtCp)* + H*", "values": "as above"}, {"step": "Co(cyclo[C(CHCH3)CHCHCHCH])(EtCp)* → Co(EtCp)* + cyclo[C(CHCH3)CHCHCHCH]*", "values": "as above"}, {"step": "Co(EtCp)* → Co* + (EtCp)*", "values": "as above"}, {"step": "(EtCp)* → cyclo[C(CHCH3)CHCHCHCH]* + H*", "values": "as above"}, {"step": "cyclo[C(CHCH3)CHCHCHCH]* → cyclo[C(CCH3)CHCHCHCH]* + H*", "times": "2", "values": "as above"}, {"step": "cyclo[C(CCH3)CHCHCHCH]* → cyclo[C(CCH2)CHCHCHCH]* + H*", "times": "2", "values": "as above"}, {"step": "cyclo[C(CCH2)CHCHCHCH]* → cyclo[C(CCH2)CCHCHCH]* + H*", "times": "2", "values": "as above"}, {"step": "2 H* → H2*", "times": "4", "values": "as above"}, {"step": "H2* → H2(g)", "times": "4", "values": "as above"}]}, "by_thermodynamics": {"about": "Each reactant's most favourable overall reaction by itself or with the film, whatever its rate, among the calculated solids and this network's gases, by rev-vdW-DF2's free energy at 300 °C.", "Co(EtCp)2": {"reaction": "15 CoSi2(s) + Co(EtCp)2(g) → 16 CoSi(s) + 14 SiC(s) + 9 H2(g)", "electronic energy, and free energy at 200, 300 and 400 °C with each gas at 1 bar, in eV": {"rev-vdW-DF2": [-6.59, -11.88, -12.59, -13.29], "r²SCAN+rVV10": [-6.33, -11.62, -12.33, -13.03], "optB88-vdW": [-7.06, -12.35, -13.06, -13.76], "RPBE": [-2.45, -7.74, -8.45, -9.15]}, "agreement": "The functionals agree on the sign at 300 °C, where they differ by up to 4.61 eV, or 40% of its mean size."}, "SiH4": {"reaction": "SiH4(g) → Si(s) + 2 H2(g)", "electronic energy, and free energy at 200, 300 and 400 °C with each gas at 1 bar, in eV": {"rev-vdW-DF2": [-0.24, -0.74, -0.84, -0.94], "r²SCAN+rVV10": [-0.18, -0.69, -0.78, -0.88], "optB88-vdW": [-0.2, -0.7, -0.8, -0.9], "RPBE": [0.0, -0.51, -0.6, -0.7]}, "agreement": "The functionals agree on the sign at 300 °C, where they differ by up to 0.24 eV, or 32% of its mean size."}, "H2": "none"}, "decomposition_in_the_gas": {"method": "Single points in Gaussian bases in our DFT code, on PBE0-D3(BJ) structures, for the single steps that a search with the learned potential OrbMol-v2 found likeliest. Saddles have transition-state theory's rates, and bonds that break without one a ceiling, from rejoining at every collision. The rates are for 10 Pa of the vapour in 100 Pa of N2, and are forward ones alone, so less is lost where the products rejoin. Surfaces, chains and routes of several steps aren't counted, and can be far faster. Against 5 measured rates of silanes' and aluminium alkyls' eliminations at high pressure, the rates were off by a mean factor of 18.1 in ωB97M-V, 19.8 in PBE0-D3(BJ) and 86.0 in r²SCAN-D4. As free-energy barriers, in ωB97M-V, 8 differences between them of over 0.2 eV (0.68 on average) were 29% off, and 100% had the right sign. So ωB97M-V missed our pass mark (tenfold, with differences under 50% off and 85% right in sign). No transition metal's rate was checked, nor the slowing at low pressure. These rates aren't in the simulation.", "Co(EtCp)2": {"fastest_at_400_°C": "Co(EtCp)2 → Co(cyclo[C(CH2)CHCHCHCH])(EtCp) + CH3", "doubts": ["Some of these results are doubtful; see the notes after them."], "log10 of a ceiling on the calculated channels' forward rate per second at 200, 300 and 400 °C": {"ωB97M-V": [-14.2, -8.6, -4.6], "PBE0-D3(BJ)": [-12.2, -7.0, -3.3], "r²SCAN-D4": [-6.2, -2.0, 0.9], "ωB97M(2)": [-1.8, 1.6, 4.0]}, "notes_on_the_results": {"doubts": ["The energy of Co(EtCp)2 → Co(cyclo[C(CH2)CHCHCHCH])(EtCp) + CH3 by ωB97M(2) lies 40 kJ/mol outside the other functionals' 238 to 310 (all electronic). Either side may be wrong."]}}, "SiH4": {"fastest_at_400_°C": "SiH4 → SiH2 + H2", "doubts": ["This molecule is one of the check's. At 837 °C and high pressure, ωB97M-V's rate for single molecules is 7.4 times too slow."], "log10 of the calculated channels' forward rate per second at 200, 300 and 400 °C": {"ωB97M-V": [-13.9, -9.4, -6.3], "PBE0-D3(BJ)": [-14.8, -10.2, -6.9], "r²SCAN-D4": [-15.2, -10.5, -7.2], "ωB97M(2)": [-14.9, -10.2, -7.0], "CCSD(T)": [-14.4, -9.8, -6.7]}}, "H2": {"fastest_at_400_°C": "H2 → 2 H", "log10 of a ceiling on the calculated channels' forward rate per second at 200, 300 and 400 °C": {"ωB97M-V": [-39.8, -31.6, -25.8], "PBE0-D3(BJ)": [-38.0, -30.1, -24.5], "r²SCAN-D4": [-39.4, -31.3, -25.6], "ωB97M(2)": [-39.8, -31.6, -25.8], "CCSD(T)": [-40.2, -31.9, -26.1]}}}}, "simulated_growth": {"about": "Simulated every 25 °C. Growth is the metal's atoms a nm² in the last cycle, and counts from 0.15. It's unlimited, as in chemical vapour deposition, if it's over 30 or if a dose of the precursor by itself still deposits over a quarter as much after 200 to 1,900 s of it, on the shared steps, which lack any traps or routes that this cycle's add. That deposit may then still be changing, by tenfold or more. What one reactant deposits otherwise is named at about that share, and etching is a net loss of the metal. Such rates assume an endless supply of gas. Self-limited growth needn't be saturated, since the cycle may clear the residues that stop a reactant by itself. A window is where growth is self-limited, the metal's share of the deposit is within 9 at.% of the film's, the precursor doesn't go on depositing with its residues, and no foreign solid is named. One is named only if it's favoured at the end of every dose (in unlimited growth, of the precursor's), among the elements and the incomplete set of compounds, nearly all binary, that were calculated. The face also has to hold over one atom a nm² of each of its foreign elements, even if only in whole ligands, so a solid may be favoured within a window too. Of several, the one that gains most for each of its atoms is named, though another may be more stable. All four functionals put every checked deposition from a halide, a carbonyl or RuO4 too far uphill, by about half of its enthalpy's mean size, so a lack of growth, or etching, may be false even where they agree.", "doubt": "Any metal from the precursor by itself grows at this compound face's rates, though it would soon cover the face, so such growth may be false. The precursor's carbon has no sink in the model's main runs, so any that stays shuts the face, and limits the growth by assumption. A lack of deposition by the precursor alone, or a window's upper end, is therefore no sign that it's stable. In the other limit, if its carbon can also become graphite with no barrier, which may be too easy, the precursor alone first goes on depositing at 400 °C in rev-vdW-DF2. Only bare C atoms and chains become graphite, so any other fragments can jam the face, and delay that by over 100 K.", "rev-vdW-DF2": {"outcomes": {"50 to 125 °C": "no growth of CoSi2", "150 to 400 °C": "no growth of CoSi2, with solid SiC favoured", "425 to 500 °C": "self-limited growth, with solid SiC favoured", "525 to 650 °C": "self-limited growth"}, "°C": [100, 150, 200, 250, 300, 350, 400], "Co in a cycle": [0, 0, 0.0074, 0.0085, 0, 0.0051, 0.081], "Si in a cycle": [0.0059, 0.0072, 0.015, 0.017, 0.0095, 0.01, 0.16], "Co from the precursor alone, with no sink for its carbon": [0, 0, 0, 0, 0, 0, 0], "Co from the precursor alone, if its residues can form solids, and its carbon graphite, with no barrier": [0, 0, 0, 0, 0.0054, 0.017, 0.19], "still_changing_in_the_last_cycle": "100 and 350 °C", "C left in broken ligands by its first dose": [17, 17, 17, 17, 17, 17, 17], "at_400_°C_where_the_cycles_give_no_growth": {"left_on_each_nm2": {"Si*": 15, "CHCHCCC*": 2.8, "cyclo[CCCHCHCH]*": 0.49}, "most_limiting_step": "CH2CH* + H* → C2H4*, in the dose and purge of H2. Its barrier on the bare face is 0.79 eV. Made ten times faster both ways, it raises the growth a few cycles later from 0.081 to 0.12, the most of 35 tried that pile up no residue. Over the last 20 of 200 more cycles the mean growth is 0.12 with that haste, and 0.081 without."}}, "r²SCAN+rVV10": {"outcomes": {"50 to 250 °C": "no growth of CoSi2", "275 °C": "no growth of CoSi2, with solid SiC favoured", "300 to 350 °C": "no growth of CoSi2", "375 to 400 °C": "no growth of CoSi2, with solid SiC favoured", "425 to 475 °C": "self-limited growth, with solid SiC favoured", "500 to 650 °C": "self-limited growth"}, "°C": [100, 150, 200, 250, 300, 350, 400], "Co in a cycle": [0, 0, 0.029, 0.042, 0.036, 0.0064, 0.063], "Si in a cycle": [0, 0, 0.058, 0.085, 0.071, 0.013, 0.13], "Co from the precursor alone, with no sink for its carbon": [0, 0, 0, 0, 0, 0, 0], "Co from the precursor alone, if its residues can form solids, and its carbon graphite, with no barrier": [0, 0, 0, 0, 0, 0.036, 0.63], "still_changing_in_the_last_cycle": "75, 200 and 325 to 350 °C", "earlier_cycles_that_did_grow_where_the_last_doesn't,_if_ten_or_more": {"400 °C": 11}, "C left in broken ligands by its first dose": [17, 17, 17, 17, 17, 17, 17], "at_400_°C_where_the_cycles_give_no_growth": {"left_on_each_nm2": {"Si*": 15, "CHCHCCC*": 3.3}, "most_limiting_step": "CHCHCCC* → CCC* + C2H2*, in the dose and purge of H2. Its barrier on the bare face is 2.15 eV. Made ten times faster both ways, it raises the growth a few cycles later from 0.063 to 0.36, the most of 33 tried that pile up no residue. Over the last 20 of 200 more cycles the mean growth is 0.38 with that haste, and 0.063 without."}}, "optB88-vdW": {"outcomes": {"50 to 125 °C": "no growth of CoSi2", "150 to 400 °C": "no growth of CoSi2, with solid SiC favoured", "425 to 500 °C": "self-limited growth, with solid SiC favoured", "525 to 650 °C": "self-limited growth"}, "°C": [100, 150, 200, 250, 300, 350, 400], "Co in a cycle": [0, 0.0058, 0.011, 0.017, 0.021, 0.017, 0.034], "Si in a cycle": [0, 0.012, 0.021, 0.034, 0.042, 0.034, 0.067], "Co from the precursor alone, with no sink for its carbon": [0, 0, 0, 0, 0, 0.014, 0], "Co from the precursor alone, if its residues can form solids, and its carbon graphite, with no barrier": [0, 0, 0, 0, 0.022, 0.026, 0.11], "still_changing_in_the_last_cycle": "50 °C", "C left in broken ligands by its first dose": [17, 17, 17, 17, 17, 17, 17], "at_400_°C_where_the_cycles_give_no_growth": {"left_on_each_nm2": {"Si*": 15, "CHCHCCC*": 2.6, "cyclo[CCCHCHCH]*": 0.95}, "most_limiting_step": "cyclo[C(CHCH3)CHCHCHCH]* → cyclo[C(CHCH3)CHCHCHCH](g), in the dose and purge of Co(EtCp)2. Its barrier on the bare face is 2.15 eV. Made ten times faster both ways, it raises the growth a few cycles later from 0.034 to 0.14, the most of 26 tried that pile up no residue. Over the last 20 of 200 more cycles the mean growth is 0.14 with that haste, and 0.034 without."}}, "RPBE": {"outcomes": {"50 to 650 °C": "no growth of CoSi2"}, "°C": [100, 150, 200, 250, 300, 350, 400], "Co in a cycle": [0, 0, 0, 0, 0, 0, 0], "Si in a cycle": [0.006, 0, 0, 0, 0, 0, 0], "Co from the precursor alone, with no sink for its carbon": [0, 0, 0, 0, 0, 0, "etches all within reach"], "Co from the precursor alone, if its residues can form solids, and its carbon graphite, with no barrier": [0, 0, 0, 0, 0, 0, 0], "still_changing_in_the_last_cycle": "100 to 125 °C", "C left in broken ligands by its first dose": [0, 0, 0, 0, 0, 0, 0], "at_400_°C_where_the_cycles_give_no_growth": {"left_on_each_nm2": {"Si*": 15}}}, "rev-vdW-DF2, if every adsorbate crowds every other": {"50 to 650 °C": "no growth of CoSi2"}}, "one_simulated_cycle": {"about": "Cycle 13 of rev-vdW-DF2's simulation at 425 °C, on each nm². Only the largest amounts are given.", "doses": [{"dose": "Co(EtCp)2", "gases_given_off_less_taken_up": {"H2(g)": 0.97, "Co(EtCp)2(g)": -0.18, "cyclo[C(CHCH3)CHCHCHCH](g)": 0.056}, "left_after_its_purge": {"Si*": 15, "CHCHCCC*": 3.0, "cyclo[CCCHCHCH]*": 0.38, "CCC*": 0.22, "Co*": 0.15}, "change_in_solids": {"CoSi2(s)": 0.028}}, {"dose": "SiH4", "gases_given_off_less_taken_up": {"H2(g)": 0.79, "SiH4(g)": -0.36}, "left_after_its_purge": {"Si*": 15, "CHCHCCC*": 3.2, "cyclo[CCCHCHCH]*": 0.23, "CCC*": 0.22}, "change_in_solids": {"CoSi2(s)": 0.15}}, {"dose": "H2", "gases_given_off_less_taken_up": {"H2(g)": -2.0, "C2H4(g)": 0.71, "CH4(g)": 0.31, "CH3CCH(g)": 0.077, "CH3CHCH2(g)": 0.03, "C2H2(g)": 0.025}, "left_after_its_purge": {"Si*": 15, "CHCHCCC*": 2.9, "cyclo[CCCHCHCH]*": 0.16}, "change_in_solids": {}}]}, "simulated_window_up_to_400_°C": {"rev-vdW-DF2": "none", "r²SCAN+rVV10": "none", "optB88-vdW": "none", "RPBE": "none", "agreement": "No functional has one.", "rev-vdW-DF2, if every adsorbate crowds every other": "none"}}